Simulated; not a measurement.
{"step": "CO* → C* + O*", "face": "Al₃Sc(111)", "about": "Part of a network of reactions for the thermal atomic layer deposition of Al3Sc on itself. The slab was cut from the crystal at rev-vdW-DF2's lattice (a = 4.094 Å), and is 7.3 Å thick, with its lowest 50% of atoms held and Al and Sc outermost. In rev-vdW-DF2 it had the lowest surface energy of 9 endings of 5 low-index faces that aren't polar, each in its smallest cell, at chemical potentials midway between those of the film's equilibria with its two neighbouring solids. In rev-vdW-DF2's tests of this slab with Cl, CO and an adatom, a finer k-mesh than the energies' moved an energy of adsorption by up to 0.03 eV (2.3%), a wider cell (where the site was the same) by 0.04 eV (2.8%), and more held layers by 0.11 eV (7.6%), where the percentages are of those energies' mean size.", "method": "Plane-wave PAW DFT in our DFT code. rev-vdW-DF2 made the structures and vibrations, from starts that learned potentials proposed, and r²SCAN+rVV10, optB88-vdW and RPBE are single points on those structures. optB88-vdW is close kin to rev-vdW-DF2, so their agreement shows little, and RPBE has no dispersion, so it binds large fragments too weakly. A star marks what is adsorbed. Each fragment is alone in its cell on a clean face, where a film that grows is crowded and rough. Energies are electronic, with no zero-point energy unless they say so. The slab is Al48Sc16, with its lowest 32 atoms held, in a cell of 1.16 nm² by 22.5 Å, with a dipole correction. Its k-mesh is 2×2 shifted for structures and 3×3 shifted for energies, which are extrapolated from a Gaussian smearing of 0.2 eV. Each energy had a search for lower electronic states. rev-vdW-DF2's also tested for a magnet, and the other methods have spin only where it found one. Wavenumbers are with the slab held still, so by the reduced mass the stretch of a bond to one of its atoms is too low, by up to about half where that atom is much the lighter. Reactants and products are each at their lowest found, and apart, from runs that aren't among those timed here. Free molecules and solids were relaxed in rev-vdW-DF2 too, in cells and meshes of their own, and each method has one cutoff for them and the slab. Atoms count as bonded within 1.22 times the sum of their covalent radii plus 0.1 Å, and hollows of different stacking aren't told apart.", "search": "The learned potential PET-MAD began 18 scans and 40 guesses with the bonds half made, and refined the lowest, which it also tried at 24 other places. Another learned potential climbed from 32 copies of the lowest tops. A second search began from a low pose of CO* that DFT had relaxed, and DFT also tried pulling that apart. DFT tried 3 of the lowest paths, and a lower one may exist. Moves between sites and conformers are taken to be faster than the step. One calculator jumped between all these structures, which is the likely cause of any warning on its trajectory's energy.", "known_errors": ["Against 15 barriers of small molecules on Ru, Rh, Ir and NiAl, derived from measurements (three are those of functionals that match molecular beams, one of them RPBE), the mean absolute error was 0.41 eV (46% of the mean size) in rev-vdW-DF2, 0.50 (55%) in r²SCAN+rVV10, 0.35 (39%) in optB88-vdW and 0.16 (18%) in RPBE. On average rev-vdW-DF2 put the 7 from the gas 0.56 eV (77%) too low, the 5 splittings on the surface 0.29 eV (31%) too low and the 3 recombinations 0.28 eV (22%) too high. In rev-vdW-DF2, 29 differences between them of over 0.2 eV (0.87 on average) were 58% off, and 86% had the right sign. So rev-vdW-DF2 missed our pass mark (0.2 eV and 25%, with differences under 50% off and 85% right in sign). RPBE met it. Trends between faces are barely tested. No measured case had a halogen, a precursor or a large ligand, or was on Mo or a silicide.", "A random 162 steps were searched again on PET-MAD alone, about three times as hard and from another seed. In rev-vdW-DF2 its top was over 0.1 eV lower (about 14% of a typical barrier) in 24, and that much higher in 11. Only 10 of the lower ones were converged saddles that lead to the products, and those were at most 0.5 eV lower.", "As a test of the program alone, VASP made r²SCAN+rVV10 single points on the same structures for 1099 steps of smaller fragments without spin. Its barriers differed from our DFT code's by a mean 0.004 eV (0.6% of their mean size), and by at most 0.03."], "outcome": "On the lowest proposed path DFT found no saddle, and its start relaxed straight to the products. The top is no stationary point: DFT relaxed it with its reacting coordinates held where PET-MAD's path was highest, and with springs on any other bond within the adsorbate that was about to part.", "top_above_the_reactants_eV": {"rev-vdW-DF2": 0.49, "r²SCAN+rVV10": 0.33, "optB88-vdW": 0.38, "RPBE": 0.97, "range": "0.64 eV, 118% of their mean size (0.16 eV without RPBE)"}, "top_above_the_free_molecule_eV": {"rev-vdW-DF2": -0.68, "r²SCAN+rVV10": -0.82, "optB88-vdW": -0.79, "RPBE": 0.18, "range": "1.00 eV, 162% of their mean size (0.14 eV without RPBE)", "signs": "differ, but only by RPBE's"}, "reaction_energy_eV": {"rev-vdW-DF2": -2.46, "r²SCAN+rVV10": -2.68, "optB88-vdW": -2.59, "RPBE": -1.82, "range": "0.86 eV, 36% of their mean size (0.22 eV without RPBE)", "signs": "agree"}, "rates": {"about": "By transition-state theory, at kT/h over the highest in free energy of the top and the two sides, with no tunnelling, diffusion or count of equivalent paths. Where two fragments meet, a constant is per site, and is to be multiplied by both coverages. The adsorbate's atoms vibrate harmonically on a rigid slab, with imaginary modes and those under 50 cm⁻¹ raised to that, which understates the entropy of what is loosely bound.", "°C": [200, 300, 400], "forward": {"rev-vdW-DF2_zero_point_change_to_the_top_eV": -0.07, "rev-vdW-DF2_prefactor_over_the_top_at_300_°C_per_s": "3.4e+11", "log10_rate_constant_per_s": {"rev-vdW-DF2": [7.1, 7.8, 8.4], "r²SCAN+rVV10": [8.8, 9.2, 9.6], "optB88-vdW": [8.1, 8.7, 9.2], "RPBE": [1.9, 3.6, 4.8], "range": [6.9, 5.6, 4.8], "range_without_RPBE": [1.7, 1.4, 1.2]}}, "backward": {"rev-vdW-DF2_zero_point_change_to_the_top_eV": -0.06, "rev-vdW-DF2_prefactor_over_the_top_at_300_°C_per_s": "1.7e+13", "log10_rate_constant_per_s": {"rev-vdW-DF2": [-17.6, -12.2, -8.3], "r²SCAN+rVV10": [-18.3, -12.7, -8.8], "optB88-vdW": [-17.9, -12.4, -8.6], "RPBE": [-16.0, -10.8, -7.2], "range": [2.3, 1.9, 1.6], "range_without_RPBE": [0.7, 0.5, 0.5]}}, "from_the_gas": {"about": "Of an ideal gas that is trapped at every collision, and then either leaves or takes this step, on 15 sites a nm².", "collisions_per_site_and_s_at_10_Pa": [15000.0, 14000.0, 13000.0], "log10_chance_per_collision": {"rev-vdW-DF2": [0.0, 0.0, 0.0], "r²SCAN+rVV10": [0.0, 0.0, 0.0], "optB88-vdW": [0.0, 0.0, 0.0], "RPBE": [-5.6, -5.2, -4.9], "range": [5.6, 5.2, 4.9], "range_without_RPBE": [0.0, 0.0, 0.0]}}}, "in_rev-vdW-DF2": {"apart": {"CO*": "C to 1 Sc", "C*": "C to 4 Al and 2 Sc", "O*": "O to 2 Al and 1 Sc"}, "along_the_path": {"top": {"eV_against_the_top_on_the_structures_mesh": 0.0, "parting_C1–O2_Å": 1.65, "bonded": "C to 3 Al and 1 Sc; O to 2 Al and 1 Sc"}, "after": {"eV_against_the_top_on_the_structures_mesh": -2.05, "parting_C1–O2_Å": 2.71, "bonded": "C to 3 Al and 2 Sc; O to 2 Al and 1 Sc"}}, "at_the_top": {"bonds_to_the_slab_Å": {"C1–Al(s)": [1.96, 2.04, 2.07], "C1–Sc(s)": [2.3], "O2–Al(s)": [1.95, 1.96], "O2–Sc(s)": [2.29]}, "own_bonds_Å": {"C1–O2": 1.65}, "bader_charge_e": -2.98, "bader_charges_e": {"C1": -1.68, "O2": -1.29}, "work_function_eV": {"clean": 4.43, "with_it": 4.35}, "d_band_centre_of_the_bonded_atoms_when_clean_eV": 1.94, "largest_move_of_a_slab_atom_Å": 0.43, "wavenumbers_cm-1": "199 253 287 374 436 599", "structure_Å": "C1 0.00 0.00 -0.08; O2 1.20 -0.66 0.83; Sc(s) 0.14 -0.05 -2.38; Al(s) 0.19 -2.03 -0.13; Al(s) -1.66 1.01 0.12; Al(s) 1.86 0.91 -0.13; Sc(s) 3.01 -1.70 -0.11"}}, "notes": ["Another path has a saddle in rev-vdW-DF2, at +0.46 eV from this top.", "No barrier was sought between the gas and its adsorbed state."], "doubts": ["Some of these results are doubtful; see the notes after them."], "notes_on_the_results": {"doubts": ["C* has an atom of C sunk below the slab's outer ones, and lies 0.60 eV in rev-vdW-DF2 under its lowest pose without that. Sites under a face weren't sought, so another face's or fragment's may have been missed."]}, "run_times": ["a search for a fragment's poses with the learned potential PET-MAD (66 atoms): 169 s on 16 vCPUs (AMD EPYC).", "a search for a step's saddles with the learned potential PET-MAD, 2 runs (66 atoms): 584 to 1,906 s each on 16 vCPUs (Intel Xeon).", "rev-vdW-DF2 search for a saddle and its ends in our DFT code, with the learned potential PET-MAD choosing the steps, 4 runs (66 atoms): 246 to 1,369 s each on 16 vCPUs (AMD EPYC, Intel Xeon).", "rev-vdW-DF2 relaxation of a slab in our DFT code (64 atoms): 17 s on 16 vCPUs (AMD EPYC).", "rev-vdW-DF2 single point on a slab in our DFT code, with a search for lower electronic states, 3 runs (64 to 66 atoms): 12 to 375 s each on 16 vCPUs (AMD EPYC, Intel Xeon).", "r²SCAN+rVV10 single point on a slab in our DFT code, with a search for lower electronic states, 2 runs (64 to 66 atoms): 52 to 69 s each on 16 vCPUs (AMD EPYC).", "optB88-vdW single point on a slab in our DFT code, with a search for lower electronic states, 2 runs (64 to 66 atoms): 29 to 52 s each on 16 vCPUs (AMD EPYC, Intel Xeon).", "RPBE single point on a slab in our DFT code, with a search for lower electronic states, 2 runs (64 to 66 atoms): 18 to 25 s each on 16 vCPUs (AMD EPYC).", "searches for saddles and their ends with a learned potential, and not DFT (66 atoms): 13 s on one shared H100.", "rev-vdW-DF2 force constants of an adsorbate by finite differences in our DFT code (66 atoms): 125 s on 16 vCPUs (Intel Xeon)."]}